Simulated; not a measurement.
{"formula": "BaB4O6F2", "space_group": "P2_1/c", "property": "orbital make-up of the electronic states", "method": {"name": "r²SCAN, with Löwdin's projections of the states", "program": "our DFT code", "known_error": "In our tests on 61 crystals, our DFT code and VASP agreed within 0.05 eV on a centre and 1 point on a share nine times in ten, but another choice of orbitals often changes a share by 10 to 60% of itself, and typically moves a centre by 0.1 eV, or by 0.3 for an early metal's d and 0.7 for a metal's p."}, "notes": ["Our DFT code projects the states on free atoms' orbitals, made orthogonal by Löwdin's method, and our own script averages over energy, so counts and shares are approximate.", "A shell's centre is the mean energy of the middle 80% of its filled states, over all its element's atoms, and its marks are the means around their 10% and 90% points. Its count includes its share of the bonds, so a formally empty shell has one too.", "What a shell has below the lowest energy that is counted, as in the 2s bands of N, O and F, is left out, so its count can be short.", "Energies are from the valence-band top, and states are counted down to −12 eV, or −17 for Ba 5p. A shell may have gaps between its marks, so its centre is a mean and needn't be a level. Weight in a distant band can pull a mark far out, and the centre too.", "The shares of the highest filled and the lowest empty state are means over any states that are degenerate with them. Those within 0.3 eV can differ, since a flatter band nearby can outweigh that state.", "The rest of the states lies in shells that aren't named, such as most elements' outer s, or in no orbital, as between the atoms. At the lowest empty state it is so large that the named shells are a poor description. Most metals' empty p shells aren't projected on, so their neighbours' counts and shares take in part of that weight.", "The empty d shell of Ba is projected on for the shares, and not for the counts.", "The d shell of Ba is wide enough to take in part of the neighbours' states, so its weight in the filled states can be too high.", "These states are calculated without spin–orbit coupling, which would split Ba 5p.", "The remaining notes are on the crystal's structure and ground state.", "The gap in r²SCAN is typically 20 to 30% too narrow, by our tests."], "values": {"filled_shells": {"Ba 5p": {"electrons_per_atom": 5.9, "centre_eV": -9.5, "lower_mark_eV": -9.6, "upper_mark_eV": -8.0}, "B 2p": {"electrons_per_atom": 1.0, "centre_eV": -4.85, "lower_mark_eV": -7.4, "upper_mark_eV": -2.0}, "O 2p": {"electrons_per_atom": 5.0, "centre_eV": -2.64, "lower_mark_eV": -7.2, "upper_mark_eV": -0.3}, "F 2p": {"electrons_per_atom": 5.6, "centre_eV": -3.1, "lower_mark_eV": -5.7, "upper_mark_eV": -1.0}}, "shares_within_0.3_eV_of_the_valence_band_top_percent": {"O 2p": 88, "F 2p": 7, "Ba 5d": 1, "B 2p": 1, "the rest": 2}, "shares_within_0.3_eV_of_the_conduction_band_bottom_percent": {"B 2p": 43, "Ba 5d": 18, "O 2p": 8, "the rest": 30}, "shares_of_the_highest_filled_state_percent": {"O 2p": 90, "F 2p": 7, "Ba 5d": 1, "the rest": 1}, "shares_of_the_lowest_empty_state_percent": {"B 2p": 3, "Ba 5d": 2, "O 2p": 1, "the rest": 94}}, "structure": {"cell": {"a": 6.647, "b": 7.743, "c": 13.03, "beta": 119.45}, "sites": [["Ba", "4e", 0.185, 0.1354, 0.2239], ["B", "4e", 0.1195, 0.2144, 0.945], ["B", "4e", 0.1939, 0.6805, 0.0222], ["B", "4e", 0.2617, 0.6813, 0.2236], ["B", "4e", 0.4629, 0.7164, 0.9369], ["O", "4e", 0.0366, 0.2032, 0.5177], ["O", "4e", 0.0568, 0.7129, 0.6781], ["O", "4e", 0.2562, 0.6838, 0.9353], ["O", "4e", 0.3332, 0.2076, 0.4604], ["O", "4e", 0.3467, 0.6631, 0.1389], ["O", "4e", 0.4543, 0.7498, 0.8317], ["F", "4e", 0.1753, 0.0369, 0.9833], ["F", "4e", 0.2066, 0.5116, 0.2498]], "relaxed_in": "r²SCAN", "starting_structure": "a calculated one from the Open Quantum Materials Database"}, "ground_state": {"method": "r²SCAN", "program": "our DFT code", "energy_above_hull_meV_per_atom": 0, "magnetic_order": "none"}, "notes_on_the_results": {"notes": ["The highest energy at which Ba 5p holds most of the states is −9.35 eV, and the next band begins 0.85 eV above that."]}, "run_times": {"this_property": ["Our DFT code, r²SCAN single point with density of states, 2 runs (52 atoms, 48 k-points, 315-point k-mesh for the density of states): 1.8 min each on 16 vCPUs (AMD EPYC).", "Of these, the runs added for the analysis of the shells (methods run: r²SCAN) used 29 vCPU-minutes.", "Of these, the runs added for the analysis of the band edges (methods run: r²SCAN) used 29 vCPU-minutes.", "A calculation may also rest on runs that weren't added for it."]}}